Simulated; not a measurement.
{"formula": "Ce2Co15Al2", "space_group": "R-3m", "property": "plasma frequency and Fermi velocity", "method": {"name": "r²SCAN", "program": "The DFT code and BoltzTraP2 26.3.1", "known_error": "In our tests on 28 metals, its plasma frequencies missed the measured ones by 13% in the median and were mostly too high, most of all in the magnets Fe and FeSn, at 1.7 and 2.6 times the measured."}, "notes": ["BoltzTraP2 interpolated the bands from 672 irreducible k-points. The sums over the Fermi surface are at 300 K, without spin–orbit coupling. The plasma frequency is Drude's, unscreened. All electrons are taken to have one mean free path λ, which isn't calculated. Correlations that make electrons heavier are left out.", "These are the figures of the magnetic order that is given, and can change much with that order.", "Where Ce's 4f states lie at the Fermi level, their correlation can make the real velocity and plasma frequency far lower.", "The remaining notes are on the crystal's structure and ground state.", "r²SCAN leaves the 4f electron of trivalent Ce at the Fermi level, which can make an insulator a metal. A partly filled 4f shell has several states in r²SCAN, and a calculation can end in one that is up to 0.1 eV per atom above the lowest. r²SCAN puts the magnetic metals Cr, Fe and Co too low in energy beside many of their compounds, so one that has been made can seem unstable, most of all where that element is among its competing phases.", "r²SCAN can give a metal moments that are too large, or that the real one lacks, and can choose the wrong order."], "values": {"plasma_frequency_eV": 2.91, "rms_fermi_velocity_1e5_m_per_s": 2.41, "resistivity_times_mean_free_path_1e-16_ohm_m2": 18.9, "lowest_plasma_frequency_eV": 2.79, "highest_plasma_frequency_eV": 3.15, "resistivity_times_mean_free_path_along_best_axis_1e-16_ohm_m2": 18.4, "resistivity_times_mean_free_path_along_worst_axis_1e-16_ohm_m2": 20.0, "spin_polarisation_of_current_percent": 68}, "structure": {"cell": {"a": 8.33, "c": 12.33}, "sites": [["Ce", "6c", 0, 0, 0.3561], ["Co", "9d", 0.5, 0, 0.5], ["Co", "18f", 0.2829, 0, 0], ["Co", "18h", 0.1674, 0.8326, 0.1848], ["Al", "6c", 0, 0, 0.1052]], "relaxed_in": "r²SCAN", "starting_structure": "a calculated one from the Materials Project"}, "ground_state": {"method": "r²SCAN", "program": "dft", "energy_above_hull_meV_per_atom": 44, "magnetic_order": "ferrimagnetic"}, "notes_on_the_results": {"notes": ["The plasma frequency is 2.79 eV in the ab plane and 3.15 along c, with a root mean square of 2.91.", "The resistivity times λ is 18.4 × 10⁻¹⁶ Ω m² in the ab plane and 20.0 along c, with a harmonic mean of 18.9.", "The mean plasma frequency is 2.67 eV for the majority spin and 1.17 eV for the minority spin, which add in squares. In these sums the two spins have 0.17 and 0.56 states per eV and atom, with root-mean-square velocities of 4.60 and 1.10 × 10⁵ m/s. With one relaxation time, the current's spin polarisation is 68%, in favour of the majority spin."]}, "run_times": {"this_property": ["r²SCAN single point with band energies, 13 runs (19 atoms, 400 k-points, spin-polarised): from 32 s (bands at 50 k-points) to 94 s (bands at 224 k-points) on 16 vCPUs (AMD EPYC), summing to 15 min.", "BoltzTraP2, band interpolation and Boltzmann transport, 4 runs (19 atoms): from 8 s (25 bands, 50 irreducible k-points) to 16 s (26 bands, 672 irreducible k-points) on 4 vCPUs (AMD EPYC), summing to 42 s.", "Together these used 4.1 vCPU-hours."]}}